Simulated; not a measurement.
{"series": "On ZnF₂(110), one Zn atom takes one tfac after another", "what_changes": "their number", "about": "These values are gathered from the members' own records, and the series may have further members that aren't given here. A pair of members is compared in the methods that have both. The methods disagree on it if two put it in opposite orders, each by more than any stated margin, and it's otherwise too close to tell if one is within that margin. Signs are counted likewise. A percentage is null where the mean size is within the margin. Agreement between methods doesn't show that they're right.", "quantities": [{"quantity": "the energy to take up the last ligand from its acid, in eV", "methods_and_checks": ["A model of a step in thermal atomic layer etching. Materials and reagents are varied systematically, so this pair needn't be a known or workable etch. Each value is the energy of its equation's right side less the left, so a large positive one is a very unfavourable step. What isn't in square brackets is a gas. Each gas is the one written molecule, though some would condense or form dimers, as those of Al and Ga do strongly. Plane-wave PAW DFT, with no zero-point terms. Learned potentials proposed the structures, r²SCAN+rVV10 converged them, and any other method is a single point on those. RPBE has no dispersion term, so can put a state that dispersion binds, as it does a large adsorbed molecule, far too high. This sort missed our check against the temperatures at which chlorosilanes and TiCl₄ begin to etch fluoride powders, which tests only an order. Over 17 cases, the energy of an atom's whole removal from one flat face in r²SCAN+rVV10 put 28 of 38 like pairs (74%) in the measured order, where the mark was 75% and chance gives 50%. Those cases rest on seven slabs, and no other ligand or sort of surface was tested. With two or more ligands on the atom, one search alone can miss a far lower form. "], "members": [{"member": "1", "note": "[surface] + Htfac → [Zn with 1 tfac] + HF. tfac is trifluoroacetylacetonate.", "r²SCAN+rVV10": -0.54, "HSE06-D3(BJ)": -0.44, "rev-vdW-DF2": -0.26, "RPBE": 0.6, "ωB97M-V": -0.59}, {"member": "2", "note": "[Zn with 1 tfac] + Htfac → [Zn with 2 tfac] + HF. With 2 tfac, 1 of the surface's own F has gone to a new site, and that state's energy includes this, on which the methods can differ much. With 2 tfac, a ligand is mainly bonded to a neighbouring Zn atom. tfac is trifluoroacetylacetonate. By a learned potential, the surface with 2 tfac on its Zn atom and 2 F fewer is metastable by about 0.9 eV.", "r²SCAN+rVV10": -0.08, "HSE06-D3(BJ)": 0.23, "rev-vdW-DF2": 0.17, "RPBE": 1.87, "ωB97M-V": -0.05}], "agreement": {"margin": 0.03, "all methods but RPBE": {"on_each_member's_sign": {"agree": 1, "disagree": 1}, "on_each_pair's_order": {"agree": 1, "disagree": 0}}, "all methods": {"on_each_member's_sign": {"agree": 0, "disagree": 2}, "on_each_pair's_order": {"agree": 1, "disagree": 0}}, "HSE06-D3(BJ) against r²SCAN+rVV10": {"on_each_member's_sign": {"agree": 1, "disagree": 1}, "on_each_pair's_order": {"agree": 1, "disagree": 0}, "mean_difference": 0.205, "mean_absolute_difference_as_percent_of_the_mean_size": 66.1, "mean_absolute_difference_in_changes_between_members_as_percent_of_their_mean_size": 45.7}, "rev-vdW-DF2 against r²SCAN+rVV10": {"on_each_member's_sign": {"agree": 1, "disagree": 1}, "on_each_pair's_order": {"agree": 1, "disagree": 0}, "mean_difference": 0.265, "mean_absolute_difference_as_percent_of_the_mean_size": 85.5, "mean_absolute_difference_in_changes_between_members_as_percent_of_their_mean_size": 6.5}, "ωB97M-V against r²SCAN+rVV10": {"on_each_member's_sign": {"agree": 2, "disagree": 0}, "on_each_pair's_order": {"agree": 1, "disagree": 0}, "mean_difference": -0.01, "mean_absolute_difference_as_percent_of_the_mean_size": 12.9, "mean_absolute_difference_in_changes_between_members_as_percent_of_their_mean_size": 17.4}, "RPBE against r²SCAN+rVV10": {"on_each_member's_sign": {"agree": 0, "disagree": 2}, "on_each_pair's_order": {"agree": 1, "disagree": 0}, "mean_difference": 1.55, "mean_absolute_difference_as_percent_of_the_mean_size": 498.4, "mean_absolute_difference_in_changes_between_members_as_percent_of_their_mean_size": 176.1}}}, {"quantity": "the energy for the atom to leave with its ligands, in eV", "methods_and_checks": ["A model of a step in thermal atomic layer etching. Materials and reagents are varied systematically, so this pair needn't be a known or workable etch. Each value is the energy of its equation's right side less the left, so a large positive one is a very unfavourable step. What isn't in square brackets is a gas. Each gas is the one written molecule, though some would condense or form dimers, as those of Al and Ga do strongly. Plane-wave PAW DFT, with no zero-point terms. Learned potentials proposed the structures, r²SCAN+rVV10 converged them, and any other method is a single point on those. RPBE has no dispersion term, so can put a state that dispersion binds, as it does a large adsorbed molecule, far too high. This sort missed our check against the temperatures at which chlorosilanes and TiCl₄ begin to etch fluoride powders, which tests only an order. Over 17 cases, the energy of an atom's whole removal from one flat face in r²SCAN+rVV10 put 28 of 38 like pairs (74%) in the measured order, where the mark was 75% and chance gives 50%. Those cases rest on seven slabs, and no other ligand or sort of surface was tested. With two or more ligands on the atom, one search alone can miss a far lower form. "], "members": [{"member": "1", "note": "[Zn with 1 tfac] → [vacancy] + ZnF(tfac). In r²SCAN+rVV10 the vacancy can heal by 0.7 eV.", "r²SCAN+rVV10": 4.07, "HSE06-D3(BJ)": 3.51, "rev-vdW-DF2": 3.02, "RPBE": 1.02, "ωB97M-V": 3.9}, {"member": "2", "note": "[Zn with 2 tfac] → [vacancy] + Zn(tfac)₂. With 2 tfac, 1 of the surface's own F has gone to a new site, and that state's energy includes this, on which the methods can differ much. With 2 tfac, a ligand is mainly bonded to a neighbouring Zn atom. By a learned potential, the surface with 2 tfac on its Zn atom and 2 F fewer is metastable by about 0.9 eV. In r²SCAN+rVV10 the vacancy can heal by 0.7 eV.", "r²SCAN+rVV10": 3.47, "HSE06-D3(BJ)": 2.63, "rev-vdW-DF2": 2.33, "RPBE": -1.2, "ωB97M-V": 3.25}], "agreement": {"margin": 0.03, "all methods but RPBE": {"on_each_member's_sign": {"agree": 2, "disagree": 0}, "on_each_pair's_order": {"agree": 1, "disagree": 0}}, "all methods": {"on_each_member's_sign": {"agree": 1, "disagree": 1}, "on_each_pair's_order": {"agree": 1, "disagree": 0}}, "HSE06-D3(BJ) against r²SCAN+rVV10": {"on_each_member's_sign": {"agree": 2, "disagree": 0}, "on_each_pair's_order": {"agree": 1, "disagree": 0}, "mean_difference": -0.7, "mean_absolute_difference_as_percent_of_the_mean_size": 18.6, "mean_absolute_difference_in_changes_between_members_as_percent_of_their_mean_size": 46.7}, "rev-vdW-DF2 against r²SCAN+rVV10": {"on_each_member's_sign": {"agree": 2, "disagree": 0}, "on_each_pair's_order": {"agree": 1, "disagree": 0}, "mean_difference": -1.1, "mean_absolute_difference_as_percent_of_the_mean_size": 29.0, "mean_absolute_difference_in_changes_between_members_as_percent_of_their_mean_size": 15.0}, "ωB97M-V against r²SCAN+rVV10": {"on_each_member's_sign": {"agree": 2, "disagree": 0}, "on_each_pair's_order": {"agree": 1, "disagree": 0}, "mean_difference": -0.195, "mean_absolute_difference_as_percent_of_the_mean_size": 5.2, "mean_absolute_difference_in_changes_between_members_as_percent_of_their_mean_size": 8.3}, "RPBE against r²SCAN+rVV10": {"on_each_member's_sign": {"agree": 1, "disagree": 1}, "on_each_pair's_order": {"agree": 1, "disagree": 0}, "mean_difference": -3.86, "mean_absolute_difference_as_percent_of_the_mean_size": 102.4, "mean_absolute_difference_in_changes_between_members_as_percent_of_their_mean_size": 270.0}}}, {"quantity": "the energy of the whole removal from this site, in eV", "methods_and_checks": ["A model of a step in thermal atomic layer etching. Materials and reagents are varied systematically, so this pair needn't be a known or workable etch. Each value is the energy of its equation's right side less the left, so a large positive one is a very unfavourable step. What isn't in square brackets is a gas. Each gas is the one written molecule, though some would condense or form dimers, as those of Al and Ga do strongly. Plane-wave PAW DFT, with no zero-point terms. Learned potentials proposed the structures, r²SCAN+rVV10 converged them, and any other method is a single point on those. RPBE has no dispersion term, so can put a state that dispersion binds, as it does a large adsorbed molecule, far too high. This sort missed our check against the temperatures at which chlorosilanes and TiCl₄ begin to etch fluoride powders, which tests only an order. Over 17 cases, the energy of an atom's whole removal from one flat face in r²SCAN+rVV10 put 28 of 38 like pairs (74%) in the measured order, where the mark was 75% and chance gives 50%. Those cases rest on seven slabs, and no other ligand or sort of surface was tested. With two or more ligands on the atom, one search alone can miss a far lower form. "], "members": [{"member": "1", "note": "[surface] + Htfac → [vacancy] + ZnF(tfac) + HF. In r²SCAN+rVV10 the vacancy can heal by 0.7 eV.", "r²SCAN+rVV10": 3.53, "HSE06-D3(BJ)": 3.08, "rev-vdW-DF2": 2.76, "RPBE": 1.61, "ωB97M-V": 3.31}, {"member": "2", "note": "[surface] + 2 Htfac → [vacancy] + Zn(tfac)₂ + 2 HF. In r²SCAN+rVV10 the vacancy can heal by 0.7 eV.", "r²SCAN+rVV10": 2.86, "HSE06-D3(BJ)": 2.42, "rev-vdW-DF2": 2.25, "RPBE": 1.26, "ωB97M-V": 2.62}], "agreement": {"margin": 0.03, "all methods but RPBE": {"on_each_member's_sign": {"agree": 2, "disagree": 0}, "on_each_pair's_order": {"agree": 1, "disagree": 0}}, "all methods": {"on_each_member's_sign": {"agree": 2, "disagree": 0}, "on_each_pair's_order": {"agree": 1, "disagree": 0}}, "HSE06-D3(BJ) against r²SCAN+rVV10": {"on_each_member's_sign": {"agree": 2, "disagree": 0}, "on_each_pair's_order": {"agree": 1, "disagree": 0}, "mean_difference": -0.445, "mean_absolute_difference_as_percent_of_the_mean_size": 13.9, "mean_absolute_difference_in_changes_between_members_as_percent_of_their_mean_size": 1.5}, "rev-vdW-DF2 against r²SCAN+rVV10": {"on_each_member's_sign": {"agree": 2, "disagree": 0}, "on_each_pair's_order": {"agree": 1, "disagree": 0}, "mean_difference": -0.69, "mean_absolute_difference_as_percent_of_the_mean_size": 21.6, "mean_absolute_difference_in_changes_between_members_as_percent_of_their_mean_size": 23.9}, "ωB97M-V against r²SCAN+rVV10": {"on_each_member's_sign": {"agree": 2, "disagree": 0}, "on_each_pair's_order": {"agree": 1, "disagree": 0}, "mean_difference": -0.23, "mean_absolute_difference_as_percent_of_the_mean_size": 7.2, "mean_absolute_difference_in_changes_between_members_as_percent_of_their_mean_size": 3.0}, "RPBE against r²SCAN+rVV10": {"on_each_member's_sign": {"agree": 2, "disagree": 0}, "on_each_pair's_order": {"agree": 1, "disagree": 0}, "mean_difference": -1.76, "mean_absolute_difference_as_percent_of_the_mean_size": 55.1, "mean_absolute_difference_in_changes_between_members_as_percent_of_their_mean_size": 47.8}}}, {"quantity": "the energy of the whole removal from the bulk crystal, in eV", "methods_and_checks": ["A model of a step in thermal atomic layer etching. Materials and reagents are varied systematically, so this pair needn't be a known or workable etch. Each value is the energy of its equation's right side less the left, so a large positive one is a very unfavourable step. What isn't in square brackets is a gas. Each gas is the one written molecule, though some would condense or form dimers, as those of Al and Ga do strongly. Plane-wave PAW DFT, with no zero-point terms. Learned potentials proposed the structures, r²SCAN+rVV10 converged them, and any other method is a single point on those. RPBE has no dispersion term, so can put a state that dispersion binds, as it does a large adsorbed molecule, far too high. This sort missed our check against the temperatures at which chlorosilanes and TiCl₄ begin to etch fluoride powders, which tests only an order. Over 17 cases, the energy of an atom's whole removal from one flat face in r²SCAN+rVV10 put 28 of 38 like pairs (74%) in the measured order, where the mark was 75% and chance gives 50%. Those cases rest on seven slabs, and no other ligand or sort of surface was tested. With two or more ligands on the atom, one search alone can miss a far lower form. "], "members": [{"member": "1", "note": "[Zn's share of the crystal] + Htfac → ZnF(tfac) + HF.", "r²SCAN+rVV10": 2.36, "HSE06-D3(BJ)": 2.07, "rev-vdW-DF2": 1.84, "RPBE": 1.06, "ωB97M-V": 2.18}, {"member": "2", "note": "[Zn's share of the crystal] + 2 Htfac → Zn(tfac)₂ + 2 HF.", "r²SCAN+rVV10": 1.68, "HSE06-D3(BJ)": 1.41, "rev-vdW-DF2": 1.32, "RPBE": 0.71, "ωB97M-V": 1.49}], "agreement": {"margin": 0.03, "all methods but RPBE": {"on_each_member's_sign": {"agree": 2, "disagree": 0}, "on_each_pair's_order": {"agree": 1, "disagree": 0}}, "all methods": {"on_each_member's_sign": {"agree": 2, "disagree": 0}, "on_each_pair's_order": {"agree": 1, "disagree": 0}}, "HSE06-D3(BJ) against r²SCAN+rVV10": {"on_each_member's_sign": {"agree": 2, "disagree": 0}, "on_each_pair's_order": {"agree": 1, "disagree": 0}, "mean_difference": -0.28, "mean_absolute_difference_as_percent_of_the_mean_size": 13.9, "mean_absolute_difference_in_changes_between_members_as_percent_of_their_mean_size": 2.9}, "rev-vdW-DF2 against r²SCAN+rVV10": {"on_each_member's_sign": {"agree": 2, "disagree": 0}, "on_each_pair's_order": {"agree": 1, "disagree": 0}, "mean_difference": -0.44, "mean_absolute_difference_as_percent_of_the_mean_size": 21.8, "mean_absolute_difference_in_changes_between_members_as_percent_of_their_mean_size": 23.5}, "ωB97M-V against r²SCAN+rVV10": {"on_each_member's_sign": {"agree": 2, "disagree": 0}, "on_each_pair's_order": {"agree": 1, "disagree": 0}, "mean_difference": -0.185, "mean_absolute_difference_as_percent_of_the_mean_size": 9.2, "mean_absolute_difference_in_changes_between_members_as_percent_of_their_mean_size": 1.5}, "RPBE against r²SCAN+rVV10": {"on_each_member's_sign": {"agree": 2, "disagree": 0}, "on_each_pair's_order": {"agree": 1, "disagree": 0}, "mean_difference": -1.13, "mean_absolute_difference_as_percent_of_the_mean_size": 56.2, "mean_absolute_difference_in_changes_between_members_as_percent_of_their_mean_size": 48.5}}}]}